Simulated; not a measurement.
{"formula": "SrGa2S4", "space_group": "Fddd", "property": "relaxed structure and ground state", "method": {"name": "rev-vdW-DF2", "program": "VASP 6.6.1", "in_general": "The crystal is relaxed with density functional theory in VASP, a plane-wave PAW code, using rev-vdW-DF2, a nonlocal van der Waals functional, with spin. DFT starts from a learned potential's guess (PET-MAD or PET-OMat) where that lies near the starting structure, and from the starting structure too where the guess goes far. A few collinear magnetic orders are tried wherever a moment survives, and the relaxation keeps the starting symmetry unless such an order lowers it. All this is at 0 K, for perfectly ordered crystals, without zero-point energy, spin–orbit coupling or a Hubbard U. VASP gives the energies, forces and stresses, and our own optimiser moves the atoms and the cell, with the stress corrected for the finite cutoff."}, "structure": {"origin_choice": 2, "cell": {"a": 12.273, "b": 20.543, "c": 20.825}, "sites": [["Sr", "8a", 0.125, 0.125, 0.125], ["Sr", "8b", 0.125, 0.125, 0.625], ["Sr", "16g", 0.125, 0.125, 0.373], ["Ga", "32h", 0.086, 0.304, 0.2498], ["Ga", "32h", 0.1239, 0.2623, 0.7505], ["S", "32h", 0.0011, 0, 0.9163], ["S", "32h", 0.0012, 0.2503, 0.6667], ["S", "32h", 0.003, 0.3443, 0.4989], ["S", "32h", 0.0155, 0.0797, 0.7511]], "relaxed_in": "rev-vdW-DF2", "starting_structure": "a calculated one from the Materials Project", "before_relaxation": {"space_group": "Fddd", "origin_choice": 2, "cell": {"a": 12.242, "b": 20.575, "c": 20.993}, "sites": [["Sr", "8a", 0.125, 0.125, 0.125], ["Sr", "8b", 0.125, 0.125, 0.625], ["Sr", "16g", 0.125, 0.125, 0.3733], ["Ga", "32h", 0.0857, 0.3034, 0.2499], ["Ga", "32h", 0.1235, 0.2628, 0.7504], ["S", "32h", 0.001, 0, 0.9179], ["S", "32h", 0.0011, 0.2503, 0.6683], ["S", "32h", 0.0061, 0.3452, 0.499], ["S", "32h", 0.0149, 0.0772, 0.751]]}}, "values": {"volume_Å3_per_atom": 23.44, "density_g_per_cm3": 3.6, "formation_energy_eV_per_atom": -1.239, "band_gap_eV": 2.69, "least_direct_gap_eV": 2.71, "magnetic_order": "none"}, "notes_on_the_results": {"notes": ["Relaxed SrGa₂S₄: space group Fddd, 56 atoms in the primitive cell, 23.44 Å³ per atom, 3.60 g/cm³", "Neighbours: Sr1, Sr2 and Sr3 have 8 S at 3.09 to 3.13 Å. Ga1 and Ga2 have 4 S at 2.26 to 2.33 Å [GaS₄, with angles of 97 to 124°]. S1 and S2 have 2 Ga at 2.32 Å (83° apart) and 2 Sr at 3.10 to 3.13 Å. S3 and S4 have 2 Ga at 2.26 to 2.33 Å (112° apart) and 2 Sr at 3.09 Å. The shortest Ga–Ga distance is 3.06 Å and Sr–Ga 3.85 Å.", "Formation energy: −1.239 eV per atom, from fcc Sr (space group Fm-3m), α-Ga (space group Cmce) and orthorhombic S₈ (space group Fddd).", "Magnetism: no moments survive from a start with parallel spins.", "Band gap (rev-vdW-DF2): 2.69 eV, indirect, from a point near k = (0, 0.74, 0) to a point near k = (0, 0.33, 0). At their nearest, the two edges' k-points lie 0.12 Å⁻¹ apart. The least direct gap is 2.71 eV, at a point near k = (0, 0.44, 0). Here k is in the reciprocal axes of the conventional cell."]}, "run_times": {"this_calculation": ["The learned potential PET-MAD, first guess at the structure, which DFT may not use (56 atoms): 9 s on 4 vCPUs (AMD EPYC).", "VASP, rev-vdW-DF2 single point, 2 runs (56 atoms): 6.8 min (4 k-points, spin-polarised, light settings) and 9.7 min (16 k-points) on 32 vCPUs.", "The learned potential PET-OMat, finite-difference Hessian to precondition DFT's relaxation (56 atoms): 13 s on 4 vCPUs (AMD EPYC).", "VASP, rev-vdW-DF2 relaxation (56 atoms, 4 k-points, 4 steps): 14 min on 32 vCPUs (AMD EPYC).", "VASP, rev-vdW-DF2 single point with band energies (56 atoms, 2×2×2 k-mesh, bands at 71 k-points): 32 min on 32 vCPUs (AMD EPYC).", "Together these used 33 vCPU-hours."]}}